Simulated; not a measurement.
{"series": "Capture at the levels of B_C–v_C in diamond", "what_changes": "the charge", "about": "These values are gathered from the members' own records, and the series may have further members that aren't given here. A pair of members is compared in the methods that have both. The methods disagree on it if two put it in opposite orders, each by more than any stated margin, and it's otherwise too close to tell if one is within that margin. Signs are counted likewise. A percentage is null where the mean size is within the margin. Agreement between methods doesn't show that they're right.", "quantities": [{"quantity": "the level above the valence band, in eV", "methods_and_checks": ["DFT, in supercells of 120 to 224 sites, with the screened hybrid HSE06, r²SCAN with 1/ε∞ of exact exchange (DD-r²SCAN), the middle-range hybrid HISS and plain r²SCAN. Each has its own band edges and its own curves, along the line between the two charges' minima. A small v is a vacancy. HSE06's levels passed their lab check, missing 55 measured ones, mostly in Si, Ge and GaN, by 0.13 eV on average (10% of the gap), while HISS's and r²SCAN's failed it. HSE06's differences within a host missed by 0.14 eV, nearly their own mean size, its only three in oxides were about 0.4 eV too shallow, and no gate oxide or silicon nitride was checked."], "members": [{"member": "(+1/0)", "HSE06": 0.86, "DD-r²SCAN": 0.8, "HISS": 0.83, "r²SCAN": 0.47}, {"member": "(0/-1)", "HSE06": 1.84, "DD-r²SCAN": 1.9, "HISS": 2.14, "r²SCAN": 1.39}, {"member": "(-1/-2)", "note": "Its own record has further notes.", "HSE06": 4.31, "DD-r²SCAN": 4.53, "HISS": 4.87, "r²SCAN": 3.77}, {"member": "(-2/-3)", "note": "Its own record has further notes. It's outside the gap in r²SCAN.", "HSE06": 5.13, "DD-r²SCAN": 5.3, "HISS": 5.62, "r²SCAN": 4.58}], "agreement": {"margin": 0.03, "all methods": {"on_each_member's_sign": {"agree": 4, "disagree": 0}, "on_each_pair's_order": {"agree": 6, "disagree": 0}}, "DD-r²SCAN against HSE06": {"on_each_member's_sign": {"agree": 4, "disagree": 0}, "on_each_pair's_order": {"agree": 6, "disagree": 0}, "mean_difference": 0.0975, "mean_absolute_difference_as_percent_of_the_mean_size": 4.2, "mean_absolute_difference_in_changes_between_members_as_percent_of_their_mean_size": 6.2}, "HISS against HSE06": {"on_each_member's_sign": {"agree": 4, "disagree": 0}, "on_each_pair's_order": {"agree": 6, "disagree": 0}, "mean_difference": 0.33, "mean_absolute_difference_as_percent_of_the_mean_size": 11.4, "mean_absolute_difference_in_changes_between_members_as_percent_of_their_mean_size": 12.8}, "r²SCAN against HSE06": {"on_each_member's_sign": {"agree": 4, "disagree": 0}, "on_each_pair's_order": {"agree": 6, "disagree": 0}, "mean_difference": -0.482, "mean_absolute_difference_as_percent_of_the_mean_size": 15.9, "mean_absolute_difference_in_changes_between_members_as_percent_of_their_mean_size": 3.7}}}, {"quantity": "the mean of the two charges' relaxation energies, in eV", "methods_and_checks": ["DFT, in supercells of 120 to 224 sites, with the screened hybrid HSE06, r²SCAN with 1/ε∞ of exact exchange (DD-r²SCAN), the middle-range hybrid HISS and plain r²SCAN. Each has its own band edges and its own curves, along the line between the two charges' minima. A small v is a vacancy. These missed their lab check: 20 in HSE06, mostly in GaN, were too large by 0.17 eV on average (53% of their mean), as an offset and not a factor, though changes within a host were good to 28%."], "members": [{"member": "(+1/0)", "HSE06": 0.11, "DD-r²SCAN": 0.11, "HISS": 0.11, "r²SCAN": 0.1}, {"member": "(0/-1)", "HSE06": 0.15, "DD-r²SCAN": 0.17, "HISS": 0.19, "r²SCAN": 0.14}, {"member": "(-1/-2)", "note": "Its own record has further notes.", "HSE06": 0.18, "DD-r²SCAN": 0.18, "HISS": 0.19, "r²SCAN": 0.16}, {"member": "(-2/-3)", "note": "Its own record has further notes.", "HSE06": 0.19, "DD-r²SCAN": 0.19, "HISS": 0.2, "r²SCAN": 0.17}], "agreement": {"margin": 0.03, "all methods": {"on_each_member's_sign": {"agree": 4, "disagree": 0}, "on_each_pair's_order": {"agree": 3, "disagree": 0, "too_close_to_tell": 3}}, "DD-r²SCAN against HSE06": {"on_each_member's_sign": {"agree": 4, "disagree": 0}, "on_each_pair's_order": {"agree": 3, "disagree": 0, "too_close_to_tell": 3}, "mean_difference": 0.005, "mean_absolute_difference_as_percent_of_the_mean_size": 3.2, "mean_absolute_difference_in_changes_between_members_as_percent_of_their_mean_size": 22.2}, "HISS against HSE06": {"on_each_member's_sign": {"agree": 4, "disagree": 0}, "on_each_pair's_order": {"agree": 3, "disagree": 0, "too_close_to_tell": 3}, "mean_difference": 0.015, "mean_absolute_difference_as_percent_of_the_mean_size": 9.5, "mean_absolute_difference_in_changes_between_members_as_percent_of_their_mean_size": 44.4}, "r²SCAN against HSE06": {"on_each_member's_sign": {"agree": 4, "disagree": 0}, "on_each_pair's_order": {"agree": 3, "disagree": 0, "too_close_to_tell": 3}, "mean_difference": -0.015, "mean_absolute_difference_as_percent_of_the_mean_size": 9.5, "mean_absolute_difference_in_changes_between_members_as_percent_of_their_mean_size": 14.8}}}, {"quantity": "the classical barrier to capturing an electron, in eV, where the level is in the gap and the curves give one under 2.5", "methods_and_checks": ["DFT, in supercells of 120 to 224 sites, with the screened hybrid HSE06, r²SCAN with 1/ε∞ of exact exchange (DD-r²SCAN), the middle-range hybrid HISS and plain r²SCAN. Each has its own band edges and its own curves, along the line between the two charges' minima. A small v is a vacancy. These missed their lab check: half of 16 in HSE06 were 0.12 to 2.3 eV where the measured activation energy is under 0.09, so a high one doesn't show that the real capture is slow."], "members": [{"member": "(+1/0)", "note": "HSE06's is over 2.5."}, {"member": "(0/-1)", "note": "HSE06's is over 2.5."}, {"member": "(-1/-2)", "note": "Its own record has further notes. HSE06's, DD-r²SCAN's, HISS's and r²SCAN's rest on an extended curve."}, {"member": "(-2/-3)", "note": "Its own record has further notes.", "HSE06": 0.0, "DD-r²SCAN": 0.02, "HISS": 0.09}]}]}